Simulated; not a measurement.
{"formula": "AuF", "space_group": "I4_1/amd", "property": "electric field gradients and quadrupole couplings", "method": {"name": "r²SCAN", "program": "dft", "known_error": "These runs use's own PAW data, which differ from the ground state's."}, "notes": ["The gradients are for atoms at rest. Vzz is the tensor's principal value of largest size. A coupling is the size of eQVzz/h, for the isotope's tabulated quadrupole moment Q (Stone, IAEA, INDC(NDS)-0833, 2021).", "Spin–orbit coupling is left out, which can move the gradients at and beside Au. In our tests it moved some heavy elements' by next to nothing, and Bi's in Bi₂Se₃ by over half.", "The remaining notes are on the crystal's structure and ground state.", "With spin–orbit coupling a gap in r²SCAN is usually too narrow, so it needn't be nearer the real one than the gap without."], "caution": "Some of these results are doubtful; see the notes after them.", "values": {"sites": {"Au": {"Vzz_1e21_V_per_m2": -9.19, "asymmetry": 0.84, "Vzz_axis": "towards a neighbouring F", "isotope": "197Au", "quadrupole_coupling_size_MHz": 122, "highest_NQR_line_MHz": 67.6}, "F": {"Vzz_1e21_V_per_m2": -14.5, "asymmetry": 0.59}}}, "structure": {"origin_choice": 2, "cell": {"a": 6.539, "c": 7.237}, "sites": [["Au", "8c", 0, 0, 0], ["F", "8e", 0, 0.25, 0.1745]], "relaxed_in": "r²SCAN", "starting_structure": "a calculated one from the Open Quantum Materials Database"}, "ground_state": {"method": "r²SCAN", "program": "dft", "energy_above_hull_meV_per_atom": 164, "magnetic_order": "none"}, "notes_on_the_results": {"notes": ["By Löwdin's projections in the DFT code, Au's d orbitals hold 9.59 electrons, and dxy + dx²−y² − (dxz + dyz)/2 − dz² is +0.33, with z along the axis of Vzz. These counts move charge from anions to cations, so they compare only between sites with like neighbours, and to about 0.03 electron. A positive imbalance makes Vzz more positive, but uneven p orbitals, which aren't counted, often outweigh it.", "The gradient at Au is less sure than the known error says. Those of linear gold(I) were 11 to 38% too small, and those of square-planar gold(III) up to 1.9 mm/s off, most of all where the measured one is near zero.", "Where the asymmetry is near 1, Vzz's sign and axis say little.", "The remaining notes are on the crystal's structure and ground state.", "Another structure of this formula, one from OQMD in space group Pnma, lies 134 meV per atom below the crystal.", "In our tests on compounds of Rh, Ir, Pd, Pt or Au with oxygen or a halogen, so narrow a gap in r²SCAN was typically 45 to 65% narrower than HSE06's, which may itself be too wide."]}, "run_times": {"this_property": ["r²SCAN single point with electric field gradients (8 atoms, 256 k-points): 18 s on 4 vCPUs (Intel Xeon).", "r²SCAN single point (8 atoms, 256 k-points): 16 s on 4 vCPUs (Intel Xeon).", "Together these used 2.3 vCPU-minutes."]}}